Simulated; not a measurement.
{"formula": "Sc8FeCo2", "space_group": "C2/m", "property": "plasma frequency and Fermi velocity", "method": {"name": "r²SCAN", "program": "The DFT code and BoltzTraP2 26.3.1", "known_error": "In our tests on 28 metals, its plasma frequencies missed the measured ones by 13% in the median and were mostly too high, most of all in the magnets Fe and FeSn, at 1.7 and 2.6 times the measured."}, "notes": ["BoltzTraP2 interpolated the bands from 1171 irreducible k-points. The sums over the Fermi surface are at 300 K, without spin–orbit coupling. The plasma frequency is Drude's, unscreened. All electrons are taken to have one mean free path λ, which isn't calculated. Correlations that make electrons heavier are left out.", "These are the figures of the magnetic order that is given, and can change much with that order.", "The remaining notes are on the crystal's structure and ground state.", "r²SCAN puts the magnetic metals Cr, Fe and Co too low in energy beside many of their compounds, so one that has been made can seem unstable, most of all where that element is among its competing phases.", "r²SCAN can give a metal moments that are too large, or that the real one lacks, and can choose the wrong order."], "caution": "The crystal's structure or ground state is in some doubt; see the notes after the results.", "values": {"plasma_frequency_eV": 1.7, "rms_fermi_velocity_1e5_m_per_s": 1.41, "resistivity_times_mean_free_path_1e-16_ohm_m2": 25.8, "lowest_plasma_frequency_eV": 1.1, "highest_plasma_frequency_eV": 2.38, "resistivity_times_mean_free_path_along_best_axis_1e-16_ohm_m2": 14.0, "resistivity_times_mean_free_path_along_worst_axis_1e-16_ohm_m2": 55.8}, "structure": {"cell": {"a": 15.571, "b": 4.626, "c": 6.214, "beta": 108.88}, "sites": [["Sc", "4i", 0.0971, 0, 0.4511], ["Sc", "4i", 0.1699, 0, 0.9691], ["Sc", "4i", 0.3025, 0, 0.6898], ["Sc", "4i", 0.4679, 0, 0.2052], ["Fe", "2a", 0, 0, 0], ["Co", "4i", 0.3191, 0, 0.3132]], "relaxed_in": "r²SCAN", "starting_structure": "a calculated one from the Alexandria database"}, "ground_state": {"method": "r²SCAN", "program": "dft", "energy_above_hull_meV_per_atom": 88, "magnetic_order": "antiferromagnetic", "kind_of_order_is_decided_in_this_method": false}, "notes_on_the_results": {"notes": ["The plasma frequency is 2.38 eV along b, 1.35 at 2° from the normal to the ab plane and 1.10 at 2° from a, with a root mean square of 1.70. On their own k-mesh, these sums have 1.08 states per eV and atom at the Fermi level.", "The resistivity times λ is 14.0 × 10⁻¹⁶ Ω m² along b, 37.3 normal to the ab plane and 55.8 along a, with a harmonic mean of 25.8.", "The remaining notes are on the crystal's structure and ground state.", "The magnetic order is undecided, since the lowest states are too close to rank with confidence."]}, "run_times": {"this_property": ["r²SCAN single point with band energies, 10 runs (22 atoms, 225 k-points, spin-polarised): from 78 s (bands at 58 k-points) to 4.0 min (bands at 320 k-points) on 16 vCPUs (AMD EPYC), summing to 30 min.", "BoltzTraP2, band interpolation and Boltzmann transport, 4 runs (22 atoms, 26 bands): from 4 s (58 irreducible k-points) to 12 s (1,171 irreducible k-points) on 4 vCPUs (AMD EPYC), summing to 29 s.", "Together these used 8.0 vCPU-hours."]}}